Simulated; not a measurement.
{"formula": "SrZnCoF6", "space_group": "P-31c", "property": "electric field gradients and quadrupole couplings", "method": {"name": "r²SCAN+U (U = 2.3 eV on Co)", "program": "dft", "known_error": "In our tests on 74 crystals, none a known magnet or with a U, 83 quadrupole couplings lay typically 10% from the measured ones, but small ones can be far off, and in four salts with nearly degenerate d orbitals Fe's Mössbauer splittings were mostly 1.6 to 3 times too large."}, "notes": ["The gradients are for atoms at rest. Vzz is the tensor's principal value of largest size. A coupling is the size of eQVzz/h, for the isotope's tabulated quadrupole moment Q (Stone, IAEA, INDC(NDS)-0833, 2021).", "The gradients are those of the magnetic state, whose order, uneven filling of the orbitals or slight distortion can give a site a gradient or an asymmetry that the structure's symmetry forbids. Where it makes a site's atoms differ, the largest is given. An NQR line leaves out the hyperfine field of that order, which would split it.", "The remaining notes are on the crystal's structure and ground state.", "In our tests on five chlorides and bromides, the gap in r²SCAN with a U was up to 1.5 eV too narrow. We have tested no fluoride, whose gap may be several eV too narrow.", "r²SCAN+U can choose the wrong magnetic order, or give one to a crystal that really has none."], "caution": "The crystal's structure or ground state is in some doubt; see the notes after the results.", "structure": {"cell": {"a": 5.343, "c": 10.37}, "sites": [["Sr", "2b", 0, 0, 0], ["Zn", "2c", "1/3", "2/3", 0.25], ["Co", "2d", "2/3", "1/3", 0.25], ["F", "12i", -0.0018, 0.3602, 0.6434]], "relaxed_in": "r²SCAN+U (U = 2.3 eV on Co)", "starting_structure": "a calculated one from the Alexandria database"}, "values": {"sites": {"Sr": {"Vzz_1e21_V_per_m2": -2.74, "asymmetry": 0.0, "isotope": "87Sr", "quadrupole_coupling_size_MHz": 20.2, "highest_NQR_line_MHz": 3.37}, "Zn": {"Vzz_1e21_V_per_m2": 1.08, "asymmetry": 0.0, "isotope": "67Zn", "quadrupole_coupling_size_MHz": 3.18, "highest_NQR_line_MHz": 0.954}, "Co": {"Vzz_1e21_V_per_m2": 9.77, "asymmetry": 0.0, "Vzz_axis": "along c", "isotope": "59Co", "quadrupole_coupling_size_MHz": 99.3, "highest_NQR_line_MHz": 21.3}, "F": {"Vzz_1e21_V_per_m2": -5.41, "asymmetry": 0.37}}}, "ground_state": {"method": "r²SCAN+U", "program": "dft", "energy_above_hull_meV_per_atom": 21, "magnetic_order": "ferromagnetic", "kind_of_order_is_decided_in_this_method": false}, "notes_on_the_results": {"notes": ["By Löwdin's projections, Co's d orbitals hold 7.19 electrons, and dxy + dx²−y² − (dxz + dyz)/2 − dz² is +0.33, with z along the axis of Vzz. These counts move charge from anions to cations, so they compare only between sites with like neighbours, and to about 0.03 electron. A positive imbalance makes Vzz more positive, but uneven p orbitals, which aren't counted, often outweigh it.", "The remaining notes are on the crystal's structure and ground state.", "The magnetic order is undecided, since the lowest states are too close to rank with confidence.", "The electrons with a U may settle in several states, and this is the lowest that a search found in this cell."]}, "run_times": {"this_property": ["r²SCAN+U single point with electric field gradients (18 atoms, 196 k-points, spin-polarised): 19 s on 16 vCPUs (AMD EPYC).", "r²SCAN+U single point (18 atoms, 196 k-points, spin-polarised): 24 s on 16 vCPUs (AMD EPYC).", "Together these used 11 vCPU-minutes."]}}